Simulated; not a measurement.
{"formula": "Ag(BF4)2", "space_group": "C2/m", "property": "one free layer's structure and bands, and the energy to peel it off the crystal", "method": {"name": "r²SCAN+rVV10, with HSE06 for the gap that is marked so", "program": "dft", "known_error": "Layers with moments or a Hubbard U are all but untested against measurement, and in our tests of r²SCAN+rVV10 on others its exfoliation energies lay within the wide scatter of measurements for three crystals and 35% under the one measurement for a fourth, the gaps of 11 monolayers were on average a fifth narrower than tunnelling spectra give on a substrate (which itself narrows them), and the ionisation energies of three dichalcogenides were within 0.15 eV of the usual values on a substrate, so that with the narrow gaps their affinities came out 0.4 to 0.6 eV too large, while wide-gap BN's ionisation energy was 1.5 eV too small. Those tests were all without HSE06."}, "notes": ["Energies are for each Å² that the layer has in the crystal.", "Here k is in the reciprocal vectors of the layer's cell.", "The layer's values leave out spin–orbit coupling.", "The free layer keeps the order of spins that it has within the crystal, and no other was tried.", "The shortest contact between the crystal's layers is F–F.", "The layer was relaxed with about 14 Å of vacuum between its images, keeping its symmetry, and wasn't tested for distortions or unstable vibrations. Its cell is converged to about 0.3% by its stress, with any steps made between relaxations in fixed cells.", "The space group and the ground state are the bulk crystal's, as are the sizes of the errors in the later notes, though their warnings about the method hold for the layer too.", "The remaining notes are on the crystal's structure and ground state.", "Without a U, the gap in r²SCAN+rVV10 of a compound with moments on an open d shell can be several times too narrow.", "r²SCAN+rVV10 can choose the wrong magnetic order, or give one to a crystal that really has none."], "caution": "Some of these results are doubtful; see the notes after them.", "values": {"exfoliation_energy_meV_per_Å2": 22.5, "exfoliation_energy_meV_per_atom": 53, "layer_band_gap_eV": 1.09, "layer_gap_is_direct": true, "layer_valence_top_at": "k = (0.5, −0.5)", "layer_conduction_bottom_at": "k = (0.5, −0.5)", "layer_band_gap_hse06_eV": 3.02, "layer_ionisation_energy_eV": 10.35, "layer_electron_affinity_eV": 9.26, "layer_magnetic_order": "ferromagnetic", "layer_net_moment_μB_per_formula_unit": 1.0, "layer_thickness_between_outermost_nuclei_Å": 6.01, "layer_strain_when_freed_percent": {"least": -6.2, "greatest": -1.0}, "layer_spacing_in_the_crystal_Å": 4.75, "shortest_contact_between_layers_Å": 2.72}, "structure": {"free_layer": {"layer_group_in_its_standard_setting": "c2/m11", "cell": {"a": 5.13, "b": 5.13, "gamma": 114.37}, "columns": ["element", "x", "y", "height_Å", "moment_within_its_sphere_μB"], "atoms": [["Ag", 0.0, 0.0, 0.0, 0.6], ["B", 0.6895, 0.3105, -1.731, 0.0], ["B", 0.3105, 0.6895, 1.731, 0.0], ["F", 0.6444, 0.3556, -3.005, 0.02], ["F", 0.8609, 0.1391, -1.695, 0.1], ["F", 0.4386, 0.1506, -1.014, 0.01], ["F", 0.8494, 0.5614, -1.014, 0.01], ["F", 0.1506, 0.4386, 1.014, 0.01], ["F", 0.5614, 0.8494, 1.014, 0.01], ["F", 0.1391, 0.8609, 1.695, 0.1], ["F", 0.3556, 0.6444, 3.005, 0.02]], "relaxed_in": "r²SCAN+rVV10"}, "bulk_crystal": {"cell": {"a": 8.706, "b": 5.93, "c": 4.756, "beta": 92.8}, "sites": [["Ag", "2a", 0, 0, 0], ["B", "4i", 0.3182, 0, 0.671], ["F", "4i", 0.1465, 0, 0.67], ["F", "4i", 0.3519, 0, 0.3964], ["F", "8j", 0.1334, 0.3076, 0.1838]], "relaxed_in": "r²SCAN+rVV10", "starting_structure": "a calculated one from the Alexandria database"}}, "ground_state": {"method": "r²SCAN+rVV10", "program": "dft", "energy_above_hull_meV_per_atom": 11, "magnetic_order": "ferromagnetic", "kind_of_order_is_decided_in_this_method": false}, "notes_on_the_results": {"notes": ["Where the edges lie is less sure than the gap, since other valleys may come close.", "In HSE06, by the DFT code, at the same positions and without spin–orbit coupling, the layer's gap is 3.02 eV. The crystal's gap in HSE06 is 2.99 eV.", "The remaining notes are on the crystal's structure and ground state.", "The crystal's relaxation moved far from the starting structure.", "The magnetic order is undecided, since the lowest states are too close to rank with confidence.", "The gap depends on the order: in r²SCAN+rVV10 and on the same k-points, another state, with opposed spins and no net moment, has a gap that is 0.16 eV wider."]}, "run_times": {"this_property": ["r²SCAN+rVV10 single point, 8 runs (11 atoms, 150 k-points, spin-polarised): 4 to 11 s each on 16 vCPUs (AMD EPYC), summing to 63 s.", "r²SCAN+rVV10 single point, 2 runs (11 atoms, 25 k-points, spin-polarised, cell with vacuum): 14 to 24 s each on 4 vCPUs (AMD EPYC).", "r²SCAN+rVV10 relaxation in a fixed cell, 8 runs (11 atoms, 25 k-points, spin-polarised, cell with vacuum): from 9 s (6 steps) to 14 s (7 steps) on 16 vCPUs (AMD EPYC), summing to 89 s.", "r²SCAN+rVV10 single point with band energies, 2 runs (11 atoms, 25 k-points, spin-polarised, cell with vacuum): 9 s (bands at 10 k-points) and 12 s (bands at 44 k-points) on 16 vCPUs (AMD EPYC).", "HSE06 single point with band energies, 2 runs (11 atoms, spin-polarised): 30 s (50 k-points, bands at 3 k-points) and 37 s (16 k-points, bands at 1 k-point, cell with vacuum) on 16 vCPUs (AMD EPYC).", "Together these used 67 vCPU-minutes."]}}